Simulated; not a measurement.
{"title": "H₂O breaking the Ge–Ge dimer bond of (*Ge)₂(*GeH)Ge(OH), with a second H₂O as the proton's relay, on Ge(100)-(2×1), with one OH and one H on each dimer, and every OH on the same side of the row, at site 2", "sort": "cleavage of a dimer bond", "process": "chemical etching, by neutral molecules or atoms in a vacuum, with no ions, light or solvent", "equation": "(*Ge)₂(*GeH)Ge(OH) + H₂O(g) + H₂O(g) → (*Ge)₂Ge(OH)₂ + *GeH₂ + H₂O(g)", "notation": "A star marks an atom that is bound to the rest of the solid, a dot a dangling bond, and (g) one molecule or atom in the gas.", "surface": "Ge(100)-(2×1), with one OH and one H on each dimer, and every OH on the same side of the row.", "molecules": ["H₂O, water"], "series": [{"series": "A molecule breaks one of a surface atom's bonds (the proton's relay: H₂O; the surface: Ge(100)-(2×1), with one OH and one H on each dimer, and every OH on the same side of the row; the site: 2; the bond: to *GeH (a dimer bond); the atom's end groups: (OH); the atom's bonds to the solid: 3)", "what_changes": "the etchant", "here": "H₂O"}, {"series": "A molecule breaks one of a surface atom's bonds (the etchant: H₂O; the surface: Ge(100)-(2×1), with one OH and one H on each dimer, and every OH on the same side of the row; the site: 2; the bond: to *GeH (a dimer bond); the atom's end groups: (OH); the atom's bonds to the solid: 3)", "what_changes": "the proton's relay", "here": "H₂O"}, {"series": "A molecule breaks one of a surface atom's bonds (the etchant: H₂O; the proton's relay: H₂O; the surface: Ge(100)-(2×1), with one OH and one H on each dimer, and every OH on the same side of the row; the site: 2; the atom's end groups: (OH); the atom's bonds to the solid: 3; the kind of bond: one to the solid)", "what_changes": "the bond", "here": "to *GeH (a dimer bond)"}, {"series": "A molecule breaks one of a surface atom's bonds (the etchant: H₂O; the proton's relay: H₂O; the atom's end groups: (OH); the atom's bonds to the solid: 3; the kind of bond: one to the solid)", "what_changes": "the surface and its site, and where an atom has unlike bonds the one that breaks", "here": "Ge(100)-(2×1), with one OH and one H on each dimer, and every OH on the same side of the row; site 2; (*Ge)₂(*GeH)Ge(OH); bond to *GeH (a dimer bond)"}], "method": {"slab": "The slab was cut from the bulk crystal, with 7 atomic layers and an H-capped back. The lowest 2 layers and their H are held. The best arrangements from annealing with the learned potential PET-MAD-S were at most 0.01 eV lower in DFT. For this record DFT relaxed all but the 32 held atoms of the slab's 84 (Ge₅₆H₂₄O₄), in a periodic cell of 11.31 by 11.31 Å at 90° (1.28 nm²) that is 30 Å high. The cell's sides and the held atoms' places were set beforehand, with our DFT code, another plane-wave PAW code.", "dft": "Plane-wave PAW DFT in VASP 6.6.1, with a cutoff of 500 eV, a 2×2 mesh of k-points shifted from Γ by 0.5 and 0.5 of a step, Gaussian smearing of 0.01 eV and a dipole correction. Each gas is one molecule in a box, at the same cutoff. The PAW datasets are VASP's Ge_GW, Ge_d, H_GW and O_GW_new, whose projectors are applied in real space on slabs. Of an element's two, the one with the d shell as valence is for its atoms in the bonds that the search named, those that leave, those bound to N, O or F before the step, and a gas's. Structures were converged on r²SCAN+rVV10's own forces, to 0.045 eV/Å unless a doubt says otherwise, by our optimiser, in which a learned potential only chooses the next point. Each energy is then a single point from a fresh start, with its total moment held at a whole number. Where a closed shell on a slab had orbitals that polarise easily, or a narrow gap, a start with opposed moments was tried too, and a triplet if that won, if the gap was narrow or, in r²SCAN+rVV10, if one atom had filled and empty levels close together. A molecule with a small gap was tried at other total moments. Other methods began from r²SCAN+rVV10's moments, and on a slab kept an open shell's total. The lowest state is given, and that search can miss a lower one. The values in HSE06-D3(BJ), rev-vdW-DF2 and RPBE are such single points on r²SCAN+rVV10's structures, and not those methods' own minima or saddles. RPBE has no dispersion term, so can put a state that dispersion binds, as it does a large adsorbed molecule, far too high. Short launches in RPBE start each run, seed its spins, and print the charges of r²SCAN+rVV10's orbitals, which they then hold still. Their energies and forces, of which VASP can warn, aren't used. HSE06's exact exchange is on VASP's coarser grid (PRECFOCK = Fast), which by an estimate puts about 1% of such cases off by 0.02 to 0.05 eV, or over 10% of a small value.", "search": "Paths were searched with the potential PET-MAD (PET-MAD-S 1.6, learned from r²SCAN without spin), with D3(BJ) added. From 1 choice of reacting atoms it relaxed 230 poses with the bonds half made, tried to climb from 28 of them to saddles, and drove the bonds from 16 other starts, and found 20 paths, repeats included. 8 of the lowest paths were then tried in DFT. The record gives one that runs downhill from the gas if there is one, and otherwise the lowest, preferring those without side reactions. Each saddle has a negative curvature in DFT, and was followed down on both sides. A lower path, or another reaction altogether, may exist. Any barrier between the gas and the path's start wasn't searched for in DFT. Beside those counts, a second search from 40 new starts, with another learned potential, offered DFT two further paths. The lowest product was also sought by a second search, from new starts. Adsorbed forms were then sought again, by 236 relaxations on PET-MAD, this time also keeping those in which a proton passes to a base. DFT relaxed 1 of the new forms.", "clusters": "A value “on a cluster” is the slab's in HSE06-D3(BJ), plus the named method's less HSE06-D3(BJ)'s on H18Ge9O3, which is cut from each structure around the reacting atoms, with H on its 12 cut bonds. A gas is its own cluster. Those runs are PySCF's, all-electron and scalar-relativistic (X2C), with density fitting and no counterpoise correction. The functionals are in x2c-TZVPPall with added diffuse functions, and the VV10 and rVV10 terms are evaluated on densities that were converged without them. Whatever the cluster leaves out, such as most of a molecule's binding by dispersion, stays the hybrid's. As a test of the cut, the change from r²SCAN+rVV10 to HSE06-D3(BJ) in the reaction energy differs by 0.02 eV between cluster and slab, or 13% of that value. In six steps of deposition, ωB97M-V's values on a cluster lay a mean 0.07 eV (6%) from its values on the whole slab in our DFT code, mostly binding more, and 0.19 eV (25%) for one adsorption.", "zero_point_terms": "They are harmonic, from the vibrations of 15 atoms at and around the reacting bonds, with all the others held. DFT's are from central differences of 0.03 Å, which soften the turning of an X–H, so that a free H₂'s or HF's reads up to about 200i cm⁻¹. "}, "known_errors": ["Where 17 saddles from the same search were set against experiments, mostly for small molecules on silicon and metals, r²SCAN+rVV10's energy from the gas was off by 0.38 eV on average (70% of their mean size), and too low in 16. Against seven measured activation energies of eliminations from silanes, halodisilanes and germanes in the gas, r²SCAN+rVV10 with zero-point terms was off by 0.18 eV on average (8%), and missed our mark on the changes between like reactions (0.28 eV off, or about 100% of their mean size). On those molecules ωB97M-V (7%) and CCSD(T) (5%) met our marks. The highest step of one atom's removal didn't predict the measured activation energies of eight whole etches of Si and SiO₂, and missed our mark. Three of those, all by halogens or their atoms, had a stage for which no path to a stable product was found, and the other five were off by 0.8 eV on average (about 80%). These checks, and any counts of repeated searches, are from calculations in our DFT code, another code. The quickest 26 of 28 steps that were searched afresh in both codes had the same sort of outcome, though in one a search found only a part of the path. Their r²SCAN+rVV10 barriers and other energies differed by a mean 0.018 eV (under 2%), and by at most 0.05 eV but for two reaction energies (0.13 and 0.28 eV), whose searches probably found different products. The other 2 weren't compared.", "In a random 44 steps with a whole barrier, a harder search from another seed moved that by a mean 0.04 eV (3%), and lowered no highest saddle by over 0.05 eV, but in two it found only a barrier 0.3 or 0.5 eV (5 or 48%) higher. Of eight with a partial or stray path, it lowered one by 1.05 eV (75% of those barriers' mean). Of 11 with no barrier, it gave a saddle in one. ", "Energies are electronic ones, extrapolated to no smearing, with no zero-point, thermal or entropy terms and no spin–orbit coupling. They hold for this slab and coverage, and the slab's size wasn't varied for this case.", "A lower adsorbed form may still lie nearby. "], "doubts": ["Some of these results are doubtful; see the notes after them."], "reacting_bonds": {"mechanism_searched": "The reacting Ge atom gains OH, and the Ge atom from which it parts gains H. The proton goes by way of a second H₂O, which takes it and gives up one of its own.", "site_and_mechanism": "by a relay", "bonds_to_form": ["Ge49–O85", "O88–H86", "Ge52–H89"], "bonds_to_break": ["O85–H86", "O88–H89", "Ge49–Ge52"]}, "outcome": "Two saddles were found on the path.", "values": [{"quantity": "barrier, for a part of the step", "definition": "The energy of saddle 2 less that of the adsorbed complex. It's the path's largest rise from a minimum to a later saddle. The path itself starts 0.59 eV above the latter, and no barrier between those two was calculated.", "eV": {"r²SCAN+rVV10": 1.34, "HSE06-D3(BJ)": 1.51, "rev-vdW-DF2": 1.27, "RPBE": 1.56, "ωB97M-V on a cluster": 1.54}, "agreement": "The slab's 3 methods with dispersion span 0.24 eV, or 18% of r²SCAN+rVV10's value.", "zero_point_term_to_add_eV": {"r²SCAN+rVV10": -0.14}}, {"quantity": "saddle's energy from the gas, for a part of the step", "definition": "The energy of saddle 2 less that of the reactants apart. It's negative where the saddle lies below the gas's level.", "eV": {"r²SCAN+rVV10": -0.09, "HSE06-D3(BJ)": 0.18, "rev-vdW-DF2": -0.05, "RPBE": 1.03, "ωB97M-V on a cluster": 0.23}, "agreement": "The slab's 3 methods with dispersion disagree on the sign, and span 0.27 eV. RPBE, without dispersion, has the opposite sign to r²SCAN+rVV10. ωB97M-V on a cluster has the opposite sign to r²SCAN+rVV10.", "zero_point_term_to_add_eV": {"r²SCAN+rVV10": 0.05}}, {"quantity": "reverse barrier, for a part of the step", "definition": "The energy of saddle 2 less that of the path's end. It's the largest such rise on the way back from the path's end.", "eV": {"r²SCAN+rVV10": 0.71, "HSE06-D3(BJ)": 0.75, "rev-vdW-DF2": 0.57, "RPBE": 0.63, "ωB97M-V on a cluster": 0.95}, "agreement": "The slab's 3 methods with dispersion span 0.18 eV, or 25% of r²SCAN+rVV10's value.", "zero_point_term_to_add_eV": {"r²SCAN+rVV10": -0.05}}, {"quantity": "adsorption energy", "definition": "The energy of the adsorbed complex less that of the reactants apart. It's negative where the gas binds, before it reacts. Only places near the reacting sites were searched.", "eV": {"r²SCAN+rVV10": -1.43, "HSE06-D3(BJ)": -1.33, "rev-vdW-DF2": -1.32, "RPBE": -0.53, "ωB97M-V on a cluster": -1.31}, "agreement": "The slab's 3 methods with dispersion agree on the sign, and span 0.11 eV, or 8% of r²SCAN+rVV10's value. RPBE, without dispersion, has the same sign as r²SCAN+rVV10.", "zero_point_term_to_add_eV": {"r²SCAN+rVV10": 0.19}}, {"quantity": "reaction energy", "definition": "The energy of the products apart less that of the reactants apart. It's negative where the step releases energy. The surface after was relaxed from this path's end, and may not be in its lowest form.", "eV": {"r²SCAN+rVV10": -0.19, "HSE06-D3(BJ)": -0.06, "rev-vdW-DF2": -0.08, "RPBE": 0.48, "ωB97M-V on a cluster": -0.18}, "agreement": "The slab's 3 methods with dispersion agree on the sign, and span 0.13 eV, or 68% of r²SCAN+rVV10's value. RPBE, without dispersion, has the opposite sign to r²SCAN+rVV10.", "zero_point_term_to_add_eV": {"r²SCAN+rVV10": 0.0}}, {"quantity": "reaction energy before anything leaves", "definition": "The energy of the path's end less that of the reactants apart.", "eV": {"r²SCAN+rVV10": -0.8, "HSE06-D3(BJ)": -0.57, "rev-vdW-DF2": -0.62, "RPBE": 0.4, "ωB97M-V on a cluster": -0.72}, "agreement": "The slab's 3 methods with dispersion agree on the sign, and span 0.23 eV, or 29% of r²SCAN+rVV10's value. RPBE, without dispersion, has the opposite sign to r²SCAN+rVV10.", "zero_point_term_to_add_eV": {"r²SCAN+rVV10": 0.1}}, {"quantity": "desorption energy of what leaves", "definition": "The energy of the products apart less that of the path's end. It includes the surface's relaxation afterwards, and no barrier to it was searched for.", "eV": {"r²SCAN+rVV10": 0.61, "HSE06-D3(BJ)": 0.52, "rev-vdW-DF2": 0.54, "RPBE": 0.08, "ωB97M-V on a cluster": 0.54}, "agreement": "The slab's 3 methods with dispersion agree on the sign, and span 0.09 eV, or 15% of r²SCAN+rVV10's value. RPBE, without dispersion, has the same sign as r²SCAN+rVV10.", "zero_point_term_to_add_eV": {"r²SCAN+rVV10": -0.11}}], "notes": ["Where two minima follow each other on the path, the saddle between them wasn't located. They can differ in conformation or in bonding.", "A separate search over sites and conformers found no product of this equation alone that lies more than 0.05 eV below this path's.", "No rate is given, since the barrier or the vibrations that were calculated don't support one."], "states": {"about": "All of these are r²SCAN+rVV10's, unless a key names another method. An atom's number is its place in the cell, and a bonded neighbour is any atom within about 1.3 times the sum of the covalent radii, which at a saddle can be a mere contact. Energies count from the surface before the step, with any arriving gas far away. An imaginary wavenumber is from DFT's curvature along a direction that the optimiser's model gave, so its size is roughly a lower limit. Stiff vibrations are the harmonic ones above 1300 cm⁻¹, of the atoms around the reacting bonds alone. A slab's gap and edges are those of the whole thin slab at its k-points, surface states and underside included, so they aren't the material's own. Those points omit Γ, so they can overstate even the slab's gap, and serve only to compare states. Where a molecule has no bound empty level, its LUMO is a state of its box. The dipole is the whole cell's, and is positive where its positive end is on top. Bader's charges are left out where their basins were doubtful, and on a slab with covalent bonds between like atoms, where their signs can mislead. Hirshfeld's are on another scale, and are usually several times smaller. ", "in_order": [{"state": "the surface before the step", "is": "a minimum", "lengths_Å": {"Ge49–Ge52": 2.51}, "stiff_vibrations_per_cm": [2061, 3758], "bonded_neighbours_Å": {"Ge49": "O73 1.80, Ge42 2.44, Ge41 2.45, Ge52 2.51", "Ge52": "H78 1.54, Ge44 2.44, Ge45 2.45, Ge49 2.51"}, "hirshfeld_charges_e": {"Ge49": 0.17, "Ge52": 0.06}, "gap_eV": {"r²SCAN+rVV10": 1.4, "HSE06-D3(BJ)": 1.76}, "band_edges_from_the_vacuum_eV": {"r²SCAN+rVV10": {"highest_filled": -5.08, "lowest_empty": -3.68}, "HSE06-D3(BJ)": {"highest_filled": -5.31, "lowest_empty": -3.55}}, "dipole_e_Å": -0.15}, {"state": "the first arriving gas", "is": "a molecule of H₂O", "lengths_Å": {"O85–H86": 0.96}, "stiff_vibrations_per_cm": [1629, 3778, 3882], "bonded_neighbours_Å": {"O85": "H86 0.96, H87 0.96", "H86": "O85 0.96"}, "hirshfeld_charges_e": {"O85": -0.31, "H86": 0.15}, "homo_lumo_gap_eV": {"r²SCAN+rVV10": 7.19, "HSE06-D3(BJ)": 7.95}}, {"state": "the second arriving gas", "is": "a molecule of H₂O", "lengths_Å": {"O88–H89": 0.96}, "stiff_vibrations_per_cm": [1629, 3778, 3882], "bonded_neighbours_Å": {"O88": "H89 0.96, H90 0.96", "H89": "O88 0.96"}, "hirshfeld_charges_e": {"O88": -0.31, "H89": 0.15}, "homo_lumo_gap_eV": {"r²SCAN+rVV10": 7.19, "HSE06-D3(BJ)": 7.95}}, {"state": "the adsorbed complex", "is": "a minimum off the path, the lowest that was found with the gas whole, which may lie at another site", "energy_eV": -1.43, "lengths_Å": {"O88–H86": 5.59, "O85–H86": 0.96, "O88–H89": 0.96, "H87–O73": 1.7, "H90–O83": 1.75}, "stiff_vibrations_per_cm": [1639, 1648, 2063, 3303, 3343, 3403, 3816, 3843], "bonded_neighbours_Å": {"O73": "H74 0.98, Ge49 1.81", "O83": "H84 0.97, Ge56 1.83", "O85": "H86 0.96, H87 0.99", "H86": "O85 0.96", "H87": "O85 0.99", "O88": "H89 0.96, H90 0.98", "H89": "O88 0.96", "H90": "O88 0.98"}, "hirshfeld_charges_e": {"O73": -0.29, "O83": -0.28, "O85": -0.26, "H86": 0.17, "H87": 0.1, "O88": -0.24, "H89": 0.15, "H90": 0.11}, "gap_eV": {"r²SCAN+rVV10": 1.4, "HSE06-D3(BJ)": 1.76}, "dipole_e_Å": 0.02}, {"state": "the path's start", "is": "a minimum", "energy_eV": -0.84, "lengths_Å": {"Ge49–O85": 3.73, "O88–H86": 1.8, "Ge52–H89": 4.01, "O85–H86": 0.98, "O88–H89": 0.96, "Ge49–Ge52": 2.53}}, {"state": "saddle 1", "is": "a saddle", "energy_eV": -0.17, "lengths_Å": {"Ge49–O85": 2.03, "O88–H86": 1.49, "Ge52–H89": 5.34, "O85–H86": 1.04, "O88–H89": 0.96, "Ge49–Ge52": 3.03}, "angles_deg": {"H86–O85–Ge49": 112, "Ge52–Ge49–O85": 77, "O85–H86–O88": 179, "H89–O88–H86": 114, "O88–H89–Ge52": 65, "Ge49–Ge52–H89": 59}, "stiff_vibrations_per_cm": [1618, 1668, 1886, 2452, 3100, 3607, 3756, 3829], "bonded_neighbours_Å": {"Ge49": "O73 1.84, O85 2.03, Ge41 2.44, Ge42 2.45, Ge52 3.03", "Ge52": "H78 1.57, Ge44 2.45, Ge45 2.45, Ge49 3.03", "O85": "H87 0.97, H86 1.04, Ge49 2.03", "H86": "O85 1.04", "O88": "H89 0.96, H90 1.00", "H89": "O88 0.96"}, "hirshfeld_charges_e": {"Ge49": 0.26, "Ge52": -0.03, "O85": -0.19, "H86": 0.12, "O88": -0.23, "H89": 0.18}, "gap_eV": {"r²SCAN+rVV10": 1.4, "HSE06-D3(BJ)": 1.77}, "dipole_e_Å": 0.34}, {"state": "intermediate 1", "is": "a minimum", "energy_eV": -0.49, "lengths_Å": {"Ge49–O85": 1.92, "O88–H86": 1.48, "Ge52–H89": 4.51, "O85–H86": 1.04, "O88–H89": 0.96, "Ge49–Ge52": 4.0}}, {"state": "intermediate 2", "is": "a minimum", "energy_eV": -0.25, "lengths_Å": {"Ge49–O85": 1.86, "O88–H86": 1.1, "Ge52–H89": 2.43, "O85–H86": 1.33, "O88–H89": 1.0, "Ge49–Ge52": 4.19}}, {"state": "saddle 2", "is": "a saddle", "energy_eV": -0.09, "lengths_Å": {"Ge49–O85": 1.83, "O88–H86": 1.01, "Ge52–H89": 1.82, "O85–H86": 1.57, "O88–H89": 1.27, "Ge49–Ge52": 4.15}, "angles_deg": {"H86–O85–Ge49": 116, "Ge52–Ge49–O85": 66, "O85–H86–O88": 161, "H89–O88–H86": 95, "O88–H89–Ge52": 178, "Ge49–Ge52–H89": 58}, "imaginary_wavenumber_per_cm": 840, "stiff_vibrations_per_cm": [1377, 1671, 1931, 2981, 3282, 3519, 3770], "bonded_neighbours_Å": {"Ge49": "O73 1.81, O85 1.83, Ge42 2.42, Ge41 2.47", "Ge52": "H78 1.57, H89 1.82, Ge44 2.44, Ge45 2.48", "O85": "H87 0.98, Ge49 1.83", "H86": "O88 1.01", "O88": "H90 0.99, H86 1.01", "H89": "Ge52 1.82"}, "hirshfeld_charges_e": {"Ge49": 0.31, "Ge52": 0.01, "O85": -0.27, "H86": 0.12, "O88": -0.18, "H89": 0.04}, "gap_eV": {"r²SCAN+rVV10": 1.45, "HSE06-D3(BJ)": 1.82}, "dipole_e_Å": 0.06}, {"state": "the path's end", "is": "a minimum", "energy_eV": -0.8, "lengths_Å": {"Ge49–O85": 1.8, "O88–H86": 0.97, "Ge52–H89": 1.52, "O85–H86": 1.85, "O88–H89": 2.65, "Ge49–Ge52": 4.32}, "stiff_vibrations_per_cm": [1627, 2032, 2159, 3591, 3618, 3702, 3771], "bonded_neighbours_Å": {"Ge49": "O85 1.80, O73 1.81, Ge42 2.43, Ge41 2.46", "Ge52": "H89 1.52, H78 1.55, Ge44 2.43, Ge45 2.43", "O85": "H87 0.97, Ge49 1.80", "H86": "O88 0.97", "O88": "H90 0.97, H86 0.97", "H89": "Ge52 1.52"}, "hirshfeld_charges_e": {"Ge49": 0.32, "Ge52": 0.11, "O85": -0.28, "H86": 0.1, "O88": -0.29, "H89": -0.05}, "gap_eV": {"r²SCAN+rVV10": 1.47, "HSE06-D3(BJ)": 1.85}, "dipole_e_Å": -0.1}, {"state": "the surface after the step", "is": "a minimum", "lengths_Å": {"Ge49–O85": 1.79, "Ge52–H89": 1.53, "Ge49–Ge52": 4.28}, "stiff_vibrations_per_cm": [2031, 2130, 3665, 3776], "bonded_neighbours_Å": {"Ge49": "O85 1.79, O73 1.81, Ge42 2.43, Ge41 2.46", "Ge52": "H89 1.53, H78 1.55, Ge44 2.44, Ge45 2.44", "O85": "H87 0.97, Ge49 1.79", "H89": "Ge52 1.53"}, "hirshfeld_charges_e": {"Ge49": 0.32, "Ge52": 0.11, "O85": -0.31, "H89": -0.05}, "gap_eV": {"r²SCAN+rVV10": 1.46, "HSE06-D3(BJ)": 1.83}, "band_edges_from_the_vacuum_eV": {"r²SCAN+rVV10": {"highest_filled": -5.02, "lowest_empty": -3.56}, "HSE06-D3(BJ)": {"highest_filled": -5.25, "lowest_empty": -3.42}}, "dipole_e_Å": -0.14}, {"state": "the leaving gas", "is": "a molecule of H₂O", "lengths_Å": {"O88–H86": 0.96}, "stiff_vibrations_per_cm": [1635, 3784, 3887], "bonded_neighbours_Å": {"H86": "O88 0.96", "O88": "H86 0.96, H90 0.96"}, "hirshfeld_charges_e": {"H86": 0.15, "O88": -0.31}, "homo_lumo_gap_eV": {"r²SCAN+rVV10": 7.19, "HSE06-D3(BJ)": 7.95}}]}, "structures": {"about": "Positions in Å of the reacting groups and the atoms that hold them, with the vacuum along +z. The minima and saddles are r²SCAN+rVV10's. The slab is periodic in its plane, so two bonded atoms may be printed a cell apart.", "the path's start": "Ge41 4.32 4.17 14.03; Ge42 7.14 6.99 14.04; Ge44 7.01 1.50 14.05; Ge45 9.81 4.31 14.04; Ge49 6.16 5.14 15.32; Ge52 7.95 3.36 15.34; O73 5.48 5.68 16.87; H78 8.39 2.95 16.76; O85 7.00 4.87 18.94; H86 6.62 3.99 18.73; H87 7.95 4.79 18.81; O88 5.62 2.71 17.96; H89 5.65 1.79 18.22; H90 4.67 2.88 17.77", "saddle 1": "Ge41 4.27 4.14 14.01; Ge42 7.19 7.03 14.01; Ge44 7.05 1.52 14.07; Ge45 9.81 4.26 14.08; Ge49 5.77 5.53 15.34; Ge52 7.92 3.39 15.38; O73 4.45 6.68 15.90; H78 8.58 2.72 16.64; O85 6.10 5.22 17.32; H86 5.26 4.82 17.80; H87 6.81 4.57 17.38; O88 4.08 4.22 18.49; H89 4.30 3.73 19.28; H90 3.54 3.61 17.92", "saddle 2": "Ge41 4.35 4.17 14.05; Ge42 7.16 7.10 13.86; Ge44 7.11 1.46 13.98; Ge45 9.74 4.22 14.12; Ge49 5.61 5.91 15.28; Ge52 8.35 2.80 15.60; O73 4.25 7.00 15.74; H78 9.45 1.76 15.99; O85 6.33 5.72 16.95; H86 6.19 4.30 17.61; H87 7.05 6.37 17.07; O88 6.17 3.30 17.72; H89 7.07 3.08 16.85; H90 5.26 3.01 17.47", "the path's end": "Ge41 4.28 4.16 14.13; Ge42 7.14 7.06 13.89; Ge44 7.01 1.44 14.05; Ge45 9.87 4.27 14.00; Ge49 5.62 5.84 15.33; Ge52 8.60 2.72 15.38; O73 4.32 6.99 15.85; H78 9.65 1.69 15.86; O85 6.43 5.45 16.90; H86 5.88 3.77 17.42; H87 7.10 6.14 17.09; O88 5.53 2.87 17.32; H89 8.04 3.39 16.63; H90 4.63 2.88 17.67"}, "notes_on_the_results": {"doubts": ["O85–H86 parted between intermediate 1 and intermediate 2, where no saddle was located, so the saddles given are those of other parts of the step.", "The path's start lies 0.59 eV above the adsorbed complex. No path up to it was converged, so a higher saddle may lie there."]}, "run_times": ["search for the step's paths with the learned potential PET-MAD and D3(BJ) (90 atoms): 7,600 s on 16 vCPUs (AMD EPYC).", "starts for a second search with the learned potential PET-MAD and D3(BJ) (90 atoms): 316 s on 8 vCPUs (AMD EPYC).", "searches for saddles and their ends with a learned potential, and not DFT (90 atoms): 104 s on one shared H100.", "single points on a second search's paths with the learned potential PET-MAD and D3(BJ) (90 atoms): 268 s on 4 vCPUs (AMD EPYC).", "search for the lowest product with the learned potential PET-MAD and D3(BJ), 2 runs (87 to 90 atoms): 402 to 432 s each on 16 vCPUs (AMD EPYC).", "first guesses at the step's saddles with the learned potential PET-MAD and D3(BJ) (87 atoms): 171 s on 16 vCPUs (Intel Xeon).", "relaxations with a learned potential, and not DFT (87 atoms): 46 s on one shared H100.", "checks of the proposed structures with the learned potential PET-MAD and D3(BJ) (87 atoms): 29 s on 8 vCPUs (Intel Xeon).", "search for adsorbed complexes with the learned potential PET-MAD and D3(BJ), 2 runs (90 atoms): 736 to 919 s each on 16 vCPUs (AMD EPYC, Intel Xeon).", "single points of a molecule or a capped cluster in HSE06-D3(BJ), ωB97M-V, r²SCAN+rVV10, in a triple-zeta basis, in PySCF (24 atoms): 396 s on 16 vCPUs (AMD EPYC).", "single points of a molecule or a capped cluster in HSE06-D3(BJ), ωB97M-V, r²SCAN+rVV10, in a triple-zeta basis, in PySCF, 2 runs (3 atoms): 11 to 12 s each on 8 vCPUs (AMD EPYC, Intel Xeon).", "single points of a molecule or a capped cluster in HSE06-D3(BJ), ωB97M-V, r²SCAN+rVV10, in a triple-zeta basis, in PySCF, 5 runs (27 to 30 atoms): 303 to 409 s each on 32 vCPUs (AMD EPYC, Intel Xeon)."]}